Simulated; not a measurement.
{"formula": "Mg3Ge2O5(OH)4", "space_group": "P31m", "property": "orbital make-up of the electronic states", "method": {"name": "r²SCAN+rVV10, with Löwdin's projections of the states", "program": "our DFT code", "known_error": "In our tests on 61 crystals, our DFT code and VASP agreed within 0.05 eV on a centre and 1 point on a share nine times in ten, but another choice of orbitals often changes a share by 10 to 60% of itself, and typically moves a centre by 0.1 eV, or by 0.3 for an early metal's d and 0.7 for a metal's p."}, "notes": ["Our DFT code projects the states on free atoms' orbitals, made orthogonal by Löwdin's method, and our own script averages over energy, so counts and shares are approximate.", "A shell's centre is the mean energy of the middle 80% of its filled states, over all its element's atoms, and its marks are the means around their 10% and 90% points. Its count includes its share of the bonds, so a formally empty shell has one too.", "What a shell has below the lowest energy that is counted, as in the 2s bands of N, O and F, is left out, so its count can be short.", "Energies are from the valence-band top, and states are counted down to −12 eV, or −17 for Ge 4s. A shell may have gaps between its marks, so its centre is a mean and needn't be a level. Weight in a distant band can pull a mark far out, and the centre too.", "The shares of the highest filled and the lowest empty state are means over any states that are degenerate with them. Those within 0.3 eV can differ, since a flatter band nearby can outweigh that state.", "The rest of the states lies in shells that aren't named, such as most elements' outer s, or in no orbital, as between the atoms. Most metals' empty p shells aren't projected on, so their neighbours' counts and shares take in part of that weight.", "The remaining notes are on the crystal's structure and ground state.", "The gap in r²SCAN+rVV10 is typically 20 to 30% too narrow, by our tests."], "structure": {"cell": {"a": 5.4, "c": 7.397}, "sites": [["Mg", "3c", 0.33, 0, 0], ["Ge", "2b", "1/3", "2/3", 0.3888], ["O", "1a", 0, 0, 0.1528], ["O", "2b", "1/3", "2/3", 0.1573], ["O", "3c", 0.5811, 0, 0.4837], ["O", "3c", 0.6647, 0, 0.8726], ["H", "1a", 0, 0, 0.2827], ["H", "3c", 0.6575, 0, 0.7423]], "relaxed_in": "r²SCAN+rVV10", "starting_structure": "a calculated one from the Open Quantum Materials Database"}, "values": {"filled_shells": {"Ge 4s": {"electrons_per_atom": 0.5, "centre_eV": -7.85, "lower_mark_eV": -9.3, "upper_mark_eV": -5.6}, "Ge 4p": {"electrons_per_atom": 1.0, "centre_eV": -4.65, "lower_mark_eV": -6.7, "upper_mark_eV": -2.7}, "O 2p": {"electrons_per_atom": 5.2, "centre_eV": -2.53, "lower_mark_eV": -5.7, "upper_mark_eV": -0.6}, "H 1s": {"electrons_per_atom": 0.3, "centre_eV": -5.06, "lower_mark_eV": -5.9, "upper_mark_eV": -3.4}}, "shares_within_0.3_eV_of_the_valence_band_top_percent": {"O 2p": 98, "the rest": 1}, "shares_within_0.3_eV_of_the_conduction_band_bottom_percent": {"Ge 4s": 39, "O 2p": 15, "H 1s": 8, "Ge 4p": 4, "the rest": 34}, "shares_of_the_highest_filled_state_percent": {"O 2p": 99, "the rest": 1}, "shares_of_the_lowest_empty_state_percent": {"Ge 4s": 38, "O 2p": 13, "H 1s": 9, "Ge 4p": 3, "the rest": 37}}, "ground_state": {"method": "r²SCAN+rVV10", "program": "our DFT code", "energy_above_hull_meV_per_atom": 0, "magnetic_order": "none"}, "run_times": {"this_property": ["Our DFT code, r²SCAN+rVV10 single point with density of states (18 atoms, 144 k-points, 1,152-point k-mesh for the density of states): 30 s on 16 vCPUs (Intel Xeon)."]}}